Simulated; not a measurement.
{"formula": "Fr2LiGdBr6", "space_group": "Fm-3m", "property": "Mössbauer parameters", "of": {"nucleus": "155Gd"}, "method": {"name": "r²SCAN+rVV10", "program": "dft", "known_error": "In our tests its isomer shifts missed 17 measured ones by 0.02 mm/s on average, of a range of 0.7."}, "notes": ["The parameters are for atoms at rest. Velocities are for the γ ray of 86.5 keV.", "The isomer shift is against a source in SmPd₃, from the density at the nucleus by a straight line that is fitted to the measured shifts of 17 sites. Thirteen of those sites are in closely related silicides, and none is in an oxide.", "The values leave out spin–orbit coupling.", "The remaining notes are on the crystal's structure and ground state.", "Nearly all the compounds of Fr from which the hull is built are copies of like elements' compounds, so a missing competing phase is likelier than usual.", "The gap of a halide in r²SCAN+rVV10 is typically 25 to 35% too narrow, by our tests.", "With spin–orbit coupling a gap in r²SCAN+rVV10 is usually too narrow, so it needn't be nearer the real one than the gap without.", "r²SCAN+rVV10 can choose the wrong magnetic order, or give one to a crystal that really has none."], "caution": "The crystal's structure or ground state is in some doubt; see the notes after the results.", "structure": {"cell": {"a": 11.064}, "sites": [["Fr", "8c", 0.25, 0.25, 0.25], ["Li", "4a", 0, 0, 0], ["Gd", "4b", 0.5, 0.5, 0.5], ["Br", "24e", 0.2465, 0, 0]], "relaxed_in": "r²SCAN+rVV10", "starting_structure": "a guess, made by putting other elements into another crystal's structure, with its cell estimated from like compounds, by learned potentials and a fit to DFT's volumes"}, "values": {"sites": {"Gd": {"isomer_shift_mm_per_s": 0.52, "quadrupole_coupling_mm_per_s": 0}}}, "ground_state": {"method": "r²SCAN+rVV10", "program": "dft", "energy_above_hull_meV_per_atom": 0, "magnetic_order": "ferromagnetic", "kind_of_order_is_decided_in_this_method": false}, "notes_on_the_results": {"notes": ["No hyperfine field is given, since in our tests at Eu and Gd its contact part was 3 to 8 times the whole measured field.", "The remaining notes are on the crystal's structure and ground state.", "The magnetic order is undecided, since the lowest states are too close to rank with confidence. The spins lie 7.8 Å or more apart and hardly couple, so they would be paramagnetic at all but the lowest temperatures."]}, "run_times": {"this_property": ["r²SCAN+rVV10 single point with electric field gradients (10 atoms, 128 k-points, spin-polarised): 1.9 min on 4 vCPUs (Intel Xeon)."]}}